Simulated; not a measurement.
{"material": "amorphous SiO₂/largely crystalline HfO₂ with an oxide layer of 75% Tl and 25% Al", "family": "dipole layers between amorphous silica and largely crystalline hafnia", "design": {"dopant": "Al", "codopant": "Tl", "share": 75}, "added_cations_1e14_per_cm2": {"Al": 1.81, "Tl": 5.44}, "method": "Learned potentials made this structure. NEP89 quenched the two films, and PET-MAD relaxed them, and then, with every mass set to 25 u, melted the middle of the stack at 5000 K, held it at 3200 K for 4.5 ps, cooled it to 1400 K in 9 ps and then to 100 K, and relaxed it. r²SCAN at 500 eV (PAW, Γ point, dipole correction) then relaxed it for up to 12 steps, towards 0.12 eV/Å. Atoms tagged 0 stayed where the potentials put them, and those tagged 2 moved as one body. The undoped stacks' and crystalline oxides' values were calculated beforehand in the DFT code, with the same PAW files. A threshold shift is the vacuum step of a blank, which is the same stack with a layer of HfO₂, less this stack's.", "check_against_measurements": "This method missed its check: for six elements, differences between mean shifts were 0.32 V off, where 0.25 was allowed and predicting no change gives 0.44. That supports a large change's direction, and not its size. The other quantities are unchecked. Measured with Al alone, in other stacks: +40 mV for each 10¹⁴/cm² (Suarez-Segovia et al., IEEE Electron Device Letters), and +0.12 V for 0.56 nm of its oxide (Zheng et al., IEEE Transactions on Electron Devices, 2022). No measured shift was compared for Tl.", "limits": "There is no silicon channel, gate metal or fixed charge, and the layer was put at the interface by hand. The potentials have no explicit long-range electrostatics. PET-MAD's energies favour large dipoles more than r²SCAN's do, so it probably exaggerates differences between layers. The slab's free faces can set its gap. The melt's height is fixed by an assumed volume for each oxide, which the added thickness mostly repeats.", "note": "This is one small glass. Its step scatters from glass to glass by 0.6 to 1.2 V, depending on the layer, so only the mean of many is a prediction. A state's shares are as the DFT code divides it among the atoms, and another division would give other shares.", "zero_of_the_shifts": "The blank only adds HfO₂ to HfO₂, which should shift nothing, yet its vacuum step lies 0.26 ± 0.05 V from that of the stack with no layer, for an unknown cause. So the zero of these shifts is unsure by about that much, and those from the blank were mostly more negative than the measured ones.", "threshold_shift_of_all_cells_V": {"mean": -1.077, "standard_error": 0.091, "cells": 123, "mean_from_the_stack_with_no_layer": -0.815}, "r2SCAN": {"vacuum_step_hafnia_less_silica_eV": 1.207, "slab_gap_eV": 3.086, "highest_filled_state_shares": {"Si": 0.01, "O": 0.66, "Hf": 0.02, "Tl": 0.3, "Al": 0.01}, "lowest_empty_state_shares": {"Si": 0.17, "O": 0.62, "Hf": 0.0, "Tl": 0.21, "Al": 0.0}, "threshold_shift_V": -2.58, "largest_force_left_eV_per_angstrom": 0.099, "dopants": {"Al": {"effective_coordination_number": 4.39, "oxygen_bond_angstrom": 1.816, "share_of_its_oxygens_on_Si": 0.12, "share_of_its_oxygens_on_Hf": 0.75}, "Tl": {"effective_coordination_number": 3.87, "oxygen_bond_angstrom": 2.663, "share_of_its_oxygens_on_Si": 0.62, "share_of_its_oxygens_on_Hf": 0.42}}, "Si_O_Si_bridges": 45, "oxygens_on_one_Si": 6, "O_O_bonds": 0}, "structure_from_the_learned_potentials": {"cell_angstrom": [10.5, 10.5, 29.0], "elements": "Si Si Si O Si O Si O O O O Si Si Si Si O O Si O Si Si O O Si O Si O O Si O O Si O Si O Si Si O Si Si Si O O O O O O O O Si O O O O Si O O O O O O O O O O O O O O O O O O Hf Hf O O O O O O O O O Hf O O O O O O O O Hf O O O Hf O Hf O O Hf O Hf Hf Hf O O O Hf O O Hf Hf O O Hf O O Hf Hf O O O Hf Hf O O Hf Hf O Hf O O O O Hf Hf O O Hf O O Tl Tl O Tl Tl O Tl Al Tl O O O O Al", "tags": "10111100011101110101110110100110100001000111000001010100100100000101011121111211211122212221211122121122112222222211222211212111121121211212122111111111111111", "positions_angstrom": [[2.115, 5.033, 10.962], [4.583, 10.281, 6.216], [5.728, 5.91, 11.261], [10.37, 0.167, 12.054], [9.469, 4.997, 11.004], [8.434, 4.007, 10.166], [7.96, 3.932, 8.602], [3.571, 0.845, 5.459], [2.392, 4.998, 7.721], [1.777, 1.871, 12.255], [5.914, 6.744, 9.841], [8.045, 5.469, 13.457], [2.43, 1.911, 5.976], [3.077, 1.036, 11.628], [4.402, 3.194, 10.467], [2.887, 0.796, 9.947], [4.439, 0.126, 7.819], [0.217, 1.648, 12.614], [9.932, 1.533, 7.475], [8.714, 2.498, 13.633], [9.268, 10.061, 11.017], [2.362, 5.51, 12.478], [4.771, 2.489, 8.997], [3.51, 6.366, 13.317], [5.377, 4.398, 10.792], [3.667, 1.329, 8.621], [2.866, 6.149, 9.972], [2.744, 3.464, 5.547], [8.448, 7.494, 6.773], [9.424, 5.393, 12.588], [3.407, 10.199, 12.358], [3.612, 7.319, 6.504], [0.545, 4.691, 10.725], [7.721, 10.218, 6.035], [0.664, 5.128, 5.855], [2.115, 6.365, 8.552], [6.062, 6.389, 8.242], [7.576, 1.442, 13.865], [2.249, 4.91, 6.096], [8.604, 1.15, 8.328], [9.87, 1.815, 5.871], [2.866, 3.689, 10.459], [10.156, 8.855, 10.277], [8.97, 6.432, 10.338], [9.361, 3.34, 5.534], [0.924, 1.578, 5.406], [7.606, 2.42, 8.144], [9.434, 7.773, 8.051], [8.337, 8.736, 5.733], [9.874, 7.45, 9.543], [4.711, 6.505, 7.382], [4.394, 2.05, 11.619], [7.852, 10.403, 7.648], [7.971, 9.528, 11.712], [9.651, 4.77, 6.277], [9.295, 4.494, 7.85], [0.693, 6.684, 9.129], [6.132, 10.405, 5.69], [3.072, 6.178, 5.447], [8.062, 3.942, 14.094], [4.128, 8.732, 5.917], [7.008, 7.414, 7.467], [8.808, 6.131, 5.943], [6.715, 4.896, 8.232], [2.352, 7.602, 7.513], [10.22, 6.884, 18.043], [8.712, 0.802, 5.292], [4.628, 6.689, 12.146], [2.51, 1.845, 7.603], [9.063, 0.685, 9.795], [6.97, 5.696, 12.248], [9.491, 2.654, 12.121], [8.706, 1.662, 23.635], [3.368, 6.847, 19.666], [8.467, 10.291, 19.528], [1.989, 5.565, 16.685], [4.615, 8.653, 20.014], [8.675, 3.413, 21.68], [2.06, 5.258, 19.574], [7.325, 5.163, 19.263], [1.021, 8.648, 23.708], [5.47, 8.025, 16.038], [7.351, 1.57, 19.924], [4.333, 7.07, 17.979], [4.83, 5.151, 22.165], [8.709, 8.655, 23.644], [8.673, 10.402, 21.688], [9.793, 5.13, 19.969], [5.95, 3.404, 21.868], [3.46, 1.655, 23.647], [8.678, 6.913, 21.679], [4.588, 1.607, 20.046], [0.705, 6.907, 21.879], [3.29, 3.413, 19.543], [6.036, 5.241, 16.526], [7.479, 7.362, 17.578], [3.461, 8.646, 23.635], [7.419, 6.904, 23.261], [2.098, 1.658, 19.962], [10.086, 5.159, 22.166], [4.746, 3.308, 18.132], [3.991, 5.458, 14.57], [7.414, 3.408, 23.261], [3.426, 6.884, 21.687], [8.554, 6.917, 19.37], [3.23, 10.372, 19.544], [10.086, 8.654, 22.178], [3.42, 10.408, 21.69], [3.421, 3.395, 21.681], [3.459, 5.142, 23.641], [10.086, 1.656, 22.173], [1.019, 1.657, 23.703], [1.016, 5.156, 23.699], [7.417, 10.406, 23.269], [5.865, 8.665, 18.156], [7.294, 8.565, 19.719], [0.698, 3.406, 21.882], [2.17, 10.402, 23.278], [6.27, 8.652, 23.692], [0.699, 10.404, 21.895], [8.504, 3.395, 19.498], [3.377, 6.957, 16.111], [6.265, 5.155, 23.69], [1.87, 0.074, 18.021], [8.706, 5.163, 23.632], [0.683, 5.028, 18.166], [5.95, 1.519, 18.506], [7.088, 10.387, 17.946], [1.919, 3.216, 17.993], [2.169, 6.898, 23.272], [0.71, 8.793, 18.122], [2.086, 8.508, 19.558], [4.829, 1.656, 22.171], [9.836, 8.651, 19.956], [6.267, 1.661, 23.694], [9.848, 1.667, 20.042], [7.198, 3.039, 17.888], [4.837, 8.65, 22.168], [0.681, 1.645, 18.521], [5.945, 10.405, 21.884], [9.887, 10.435, 18.035], [2.17, 3.402, 23.27], [5.951, 6.9, 21.87], [4.557, 5.13, 20.045], [8.168, 9.686, 14.394], [1.068, 9.909, 8.275], [4.607, 10.404, 18.054], [5.65, 9.562, 10.972], [5.693, 3.154, 15.108], [3.015, 7.668, 14.125], [2.332, 3.521, 15.316], [6.75, 6.762, 16.057], [3.336, 10.111, 14.814], [10.24, 1.904, 14.192], [9.93, 3.373, 18.024], [1.969, 8.245, 16.666], [7.777, 6.506, 14.63], [6.123, 4.506, 18.081]]}, "structure_after_r2SCAN": {"cell_angstrom": [10.5, 10.5, 29.0], "elements": "Si Si Si O Si O Si O O O O Si Si Si Si O O Si O Si Si O O Si O Si O O Si O O Si O Si O Si Si O Si Si Si O O O O O O O O Si O O O O Si O O O O O O O O O O O O O O O O O O Hf Hf O O O O O O O O O Hf O O O O O O O O Hf O O O Hf O Hf O O Hf O Hf Hf Hf O O O Hf O O Hf Hf O O Hf O O Hf Hf O O O Hf Hf O O Hf Hf O Hf O O O O Hf Hf O O Hf O O Tl Tl O Tl Tl O Tl Al Tl O O O O Al", "tags": "10111100011101110101110110100110100001000111000001010100100100000101011121111211211122212221211122121122112222222211222211212111121121211212122111111111111111", "positions_angstrom": [[2.121, 4.973, 10.904], [4.583, 10.281, 6.216], [5.776, 5.852, 11.236], [10.356, 0.067, 12.04], [9.491, 4.936, 10.959], [8.442, 3.95, 10.155], [7.96, 3.932, 8.602], [3.571, 0.845, 5.459], [2.392, 4.998, 7.721], [1.733, 1.834, 12.168], [5.946, 6.718, 9.834], [8.082, 5.3, 13.404], [2.43, 1.911, 5.976], [3.063, 0.996, 11.636], [4.407, 3.16, 10.472], [2.902, 0.769, 9.937], [4.439, 0.126, 7.819], [0.201, 1.549, 12.591], [9.932, 1.533, 7.475], [8.705, 2.318, 13.63], [9.185, 10.048, 11.032], [2.374, 5.408, 12.417], [4.771, 2.489, 8.997], [3.561, 6.227, 13.23], [5.408, 4.345, 10.777], [3.667, 1.329, 8.621], [2.885, 6.11, 9.946], [2.744, 3.464, 5.547], [8.448, 7.494, 6.773], [9.467, 5.258, 12.543], [3.366, 10.163, 12.37], [3.612, 7.319, 6.504], [0.555, 4.638, 10.625], [7.721, 10.218, 6.035], [0.664, 5.128, 5.855], [2.115, 6.365, 8.552], [6.062, 6.389, 8.242], [7.628, 1.23, 13.952], [2.249, 4.91, 6.096], [8.604, 1.15, 8.328], [9.87, 1.815, 5.871], [2.873, 3.644, 10.388], [10.053, 8.829, 10.297], [8.978, 6.364, 10.302], [9.361, 3.34, 5.534], [0.924, 1.578, 5.406], [7.606, 2.42, 8.144], [9.434, 7.773, 8.051], [8.337, 8.736, 5.733], [9.851, 7.436, 9.548], [4.711, 6.505, 7.382], [4.37, 2.024, 11.625], [7.852, 10.403, 7.648], [7.856, 9.559, 11.674], [9.651, 4.77, 6.277], [9.295, 4.494, 7.85], [0.729, 6.758, 9.177], [6.132, 10.405, 5.69], [3.072, 6.178, 5.447], [8.033, 3.769, 13.99], [4.128, 8.732, 5.917], [7.008, 7.414, 7.467], [8.808, 6.131, 5.943], [6.715, 4.896, 8.232], [2.352, 7.602, 7.513], [10.367, 6.468, 17.868], [8.712, 0.802, 5.292], [4.648, 6.628, 12.065], [2.51, 1.845, 7.603], [9.062, 0.677, 9.788], [7.026, 5.648, 12.204], [9.427, 2.481, 12.092], [8.92, 1.232, 23.423], [3.473, 6.448, 19.477], [8.622, 9.906, 19.342], [2.155, 5.206, 16.572], [4.776, 8.242, 19.826], [8.889, 2.983, 21.468], [2.247, 4.811, 19.408], [7.506, 4.816, 19.196], [1.235, 8.218, 23.496], [5.618, 7.726, 15.931], [7.514, 1.168, 19.725], [4.412, 6.765, 17.81], [5.044, 4.72, 21.953], [8.923, 8.224, 23.432], [8.887, 9.971, 21.476], [10.004, 4.703, 19.772], [6.164, 2.974, 21.656], [3.674, 1.225, 23.435], [8.892, 6.482, 21.467], [4.75, 1.189, 19.849], [0.919, 6.477, 21.667], [3.4, 2.953, 19.326], [6.04, 4.935, 16.566], [7.616, 6.986, 17.476], [3.675, 8.215, 23.423], [7.633, 6.473, 23.049], [2.244, 1.237, 19.742], [10.3, 4.728, 21.954], [4.782, 2.831, 17.88], [4.121, 5.264, 14.397], [7.628, 2.978, 23.049], [3.64, 6.454, 21.475], [8.705, 6.528, 19.216], [3.372, 9.954, 19.353], [10.3, 8.223, 21.966], [3.634, 9.977, 21.478], [3.635, 2.965, 21.469], [3.673, 4.711, 23.429], [10.3, 1.226, 21.961], [1.233, 1.226, 23.491], [1.23, 4.726, 23.487], [7.631, 9.975, 23.057], [6.007, 8.315, 18.029], [7.46, 8.206, 19.583], [0.912, 2.976, 21.67], [2.384, 9.972, 23.066], [6.484, 8.221, 23.48], [0.913, 9.973, 21.683], [8.634, 3.013, 19.315], [3.478, 6.625, 15.992], [6.479, 4.724, 23.478], [1.996, -0.348, 17.844], [8.92, 4.732, 23.42], [0.799, 4.61, 18.032], [6.094, 1.142, 18.324], [7.228, 10.009, 17.748], [2.013, 2.808, 17.781], [2.383, 6.468, 23.06], [0.807, 8.392, 17.947], [2.236, 8.075, 19.35], [5.043, 1.225, 21.959], [10.019, 8.266, 19.752], [6.481, 1.231, 23.482], [10.013, 1.236, 19.832], [7.219, 2.774, 17.825], [5.051, 8.219, 21.956], [0.8, 1.224, 18.308], [6.159, 9.975, 21.672], [10.001, 10.027, 17.796], [2.384, 2.972, 23.058], [6.165, 6.47, 21.658], [4.841, 4.689, 19.671], [8.121, 9.483, 14.64], [1.074, 9.919, 8.456], [4.728, 10.01, 17.863], [5.528, 9.46, 11.025], [5.71, 2.936, 15.166], [3.073, 7.494, 14.058], [2.453, 3.217, 15.2], [6.815, 6.401, 16.019], [3.357, 9.847, 14.985], [10.267, 1.819, 14.168], [10.025, 2.969, 17.816], [2.048, 7.902, 16.465], [7.874, 6.286, 14.616], [6.058, 4.226, 18.192]]}, "run_times": ["melt and quench of 2 cells with the learned potential PET-MAD, 64 runs (158 atoms): 2,006 to 5,754 s each on 4 vCPUs (AMD EPYC, Intel Xeon).", "r²SCAN relaxation, 123 runs (158 atoms): 98 to 1,261 s each on 16 vCPUs (AMD EPYC, Intel Xeon).", "HSE06 single point, 4 runs (158 atoms): 378 to 661 s each on 16 vCPUs (AMD EPYC, Intel Xeon)."]}